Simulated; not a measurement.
{"formula": "Zr4GaN2", "space_group": "Cmcm", "property": "phonon-limited electrical resistivity", "method": {"name": "Harmonic phonons and their coupling to the electrons by linear response in r²SCAN, without spin–orbit coupling, and then the Boltzmann equation, whose result our own script scales to the converged plasma energy", "program": "dft", "known_error": "In our tests it gave 0.35 to 1.6 times the measured resistivities of 37 compounds, and typically 0.85 times."}, "notes": ["The mesh of phonons stands for a supercell 12 Å wide. The electrons' smearing of 0.4 eV, with which the phonons were calculated, can hide a weak charge-density wave. For the sums over the Fermi surface, the phonons and their coupling were interpolated onto a much denser mesh.", "The resistivity that is given without an axis is the inverse of the conductivity's mean over directions, the mean free path is a mean too, and the plasma energy a root mean square.", "In our tests on 20 superconductors, λ in r²SCAN was typically 1.5 times the value inferred from experiment."], "caution": "Some of these results are doubtful; see the notes after them.", "values": {"resistivity_300K_microohm_cm": 38, "resistivity_by_axis_300K_microohm_cm": {"a": 20, "b": 68, "c": 66}, "resistivity_rise_300K_percent_per_K": 0.4, "resistivity_77K_microohm_cm": 4.5, "resistivity_of_8nm_wire_along_best_of_three_axes_300K_microohm_cm": 28, "current_weighted_mean_free_path_300K_nm": 6.2, "drude_lifetime_300K_fs": 12, "electronic_thermal_conductivity_by_wiedemann_franz_300K_W_per_m_K": 19, "plasma_energy_eV": 3.3, "plasma_energy_by_axis_eV": {"a": 4.6, "b": 2.3, "c": 2.3}, "root_mean_square_fermi_speed_1e6_m_per_s": 0.44, "states_of_both_spins_at_fermi_level_per_eV_per_atom": 0.33, "electron_phonon_coupling_lambda": 0.34, "transport_electron_phonon_coupling": 0.37, "phonon_energy_below_which_half_of_the_transport_coupling_lies_meV": 22, "phonon_energy_below_which_half_of_the_resistivity_at_77K_lies_meV": 17}, "structure": {"cell": {"a": 3.389, "b": 11.165, "c": 11.583}, "sites": [["Zr", "4a", 0, 0, 0], ["Zr", "4c", 0, 0.4218, 0.25], ["Zr", "8f", 0, 0.2618, 0.6054], ["Ga", "4c", 0, 0.11, 0.25], ["N", "8f", 0, 0.3671, 0.062]], "relaxed_in": "r²SCAN", "starting_structure": "a calculated one from the Alexandria database"}, "ground_state": {"method": "r²SCAN", "program": "dft", "energy_above_hull_meV_per_atom": 35, "magnetic_order": "none"}, "notes_on_the_results": {"notes": ["In μΩ cm, the resistivity is 1207 times the transport coupling, λ_tr, over the square of the plasma energy in eV, times 0.90 for how fully 300 K excites the phonons, and times 0.99 for the rest: the current favours the states that scatter least, and the bands change within kT of the Fermi level. The rise with temperature and the value at 77 K are by Ziman's formula, which at 77 K lay 10 to 80% above the full Boltzmann equation in our tests.", "The wire is a square one along a, the best of three directions at right angles, whose walls scatter every electron diffusely. Wires in other directions may differ: in our two tests on cubic metals, they gave up to 7% more in NiAl, and about twice as much in ReO₃.", "The mean free path isn't scaled to the converged plasma energy, and its convergence with the mesh for the Fermi surface wasn't checked. With an eighth of the points on the mesh for the Fermi surface, the resistivity comes out within 1%, and the wire's differs by under 1%. The full mesh's density of states is within 3% of the converged one. The phonons' own mesh wasn't refined. At q = (0, 0, 0.5), q = (0, 1, 0.5) and q = (0.5, 0.5, 0.5) in the reciprocal axes of the cell that is given, where a distortion would double the primitive cell, the phonons are merely interpolated, so an instability there could be missed."]}, "run_times": {"this_property": ["r²SCAN single point, 2 runs (14 atoms): 11 s (48 k-points) and 29 s (450 k-points) on 4 vCPUs.", "r²SCAN relaxation (14 atoms, 192 k-points, 4 steps): 23 s on 4 vCPUs (Intel Xeon 6975P-C).", "r²SCAN DFPT electron–phonon coupling with its ground state, Boltzmann resistivity and Eliashberg equations (14 atoms, 324 k-points, 12-point q-mesh, 6,144-point fine k- and q-mesh): 1.9 h on 60 vCPUs (Intel Xeon).", "Together these used 112 vCPU-hours."]}}